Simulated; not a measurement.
{"material": "amorphous Sb₈As₆Te₈₆", "nominal_atomic_percent": {"As": 6.0, "Sb": 8.0, "Te": 86.0}, "how_its_cells_were_made": "A learned potential (a NEP) cooled 6 melts of about 100 atoms (starting temperature 1200 K) at 0.7 to 2.1 K/ps, under 0.3 GPa, and another, PET-MAD, annealed them. VASP, in r²SCAN+rVV10 without spin, then relaxed each glass's atoms and volume at 0 K. The melts were cooled under a load, which was chosen to bring six trial glasses near their measured densities. So fast a quench leaves more disorder than a real glass has, and the composition may really crystallise or unmix.", "cell": "Number 5 of 6. One cell's values scatter about the glass's.", "atoms_in_the_cell": {"As": 6, "Sb": 8, "Te": 86}, "structure": {"method": "A learned potential's quench, last relaxed in r²SCAN+rVV10 by our DFT code.", "cubic_cell_side_angstrom": 15.326, "positions_angstrom": {"As": [[9.41, 0.93, 2.5], [1.07, 6.19, 9.26], [0.18, 8.2, 8.12], [10.83, 6.39, 1.35], [12.91, 6.21, 6.13], [6.82, 1.4, 8.79]], "Sb": [[14.74, 1.51, 0.89], [1.48, 12.86, 2.79], [1.14, 9.53, 11.75], [2.73, 3.14, 0.36], [11.92, 15.21, 14.26], [3.25, 10.44, 15.23], [10.09, 10.3, 10.68], [15.14, 12.54, 14.05]], "Te": [[5.76, 14.85, 7.18], [9.02, 9.55, 13.76], [3.88, 9.75, 3.9], [7.61, 5.34, 10.75], [8.42, 7.46, 1.02], [13.71, 15.04, 8.58], [14.07, 4.14, 7.35], [4.02, 7.09, 0.97], [0.9, 12.61, 6.11], [4.13, 6.0, 12.16], [7.7, 6.03, 3.35], [3.53, 15.18, 10.33], [0.5, 7.22, 5.71], [12.34, 11.99, 12.74], [5.81, 8.1, 13.1], [4.14, 12.53, 4.12], [0.27, 1.7, 9.81], [11.88, 12.58, 4.82], [5.01, 4.69, 14.85], [3.71, 9.04, 6.89], [6.87, 8.14, 4.91], [1.87, 15.18, 6.94], [3.79, 0.46, 5.01], [12.86, 7.77, 8.3], [9.65, 0.59, 6.58], [14.59, 9.99, 4.95], [11.31, 4.97, 12.83], [0.55, 4.59, 14.32], [9.26, 14.28, 10.29], [10.52, 3.89, 4.25], [2.82, 1.53, 13.28], [1.87, 4.77, 6.56], [9.84, 6.68, 9.71], [1.99, 0.49, 2.78], [8.15, 8.87, 9.07], [15.0, 2.67, 3.55], [7.78, 0.3, 4.46], [4.07, 10.54, 12.55], [10.82, 12.44, 8.83], [11.4, 0.74, 11.34], [13.96, 12.56, 9.91], [14.96, 6.75, 11.51], [7.15, 12.77, 2.23], [6.51, 11.63, 8.85], [7.57, 3.38, 7.22], [5.89, 2.28, 13.12], [13.56, 9.29, 11.44], [12.28, 10.37, 6.74], [6.18, 11.93, 15.1], [4.28, 5.67, 5.51], [11.91, 3.82, 9.12], [3.32, 7.56, 9.72], [13.89, 14.23, 5.72], [0.57, 9.5, 14.53], [12.08, 8.23, 2.89], [10.35, 5.38, 6.62], [5.71, 5.34, 7.9], [12.99, 14.7, 1.78], [12.16, 2.47, 0.2], [2.45, 13.2, 0.06], [14.58, 0.02, 13.33], [1.8, 3.49, 11.59], [1.3, 9.74, 2.76], [1.19, 12.49, 11.22], [3.8, 11.43, 8.19], [12.31, 6.92, 14.54], [8.57, 2.62, 13.85], [11.8, 1.56, 5.19], [5.86, 14.82, 14.24], [11.32, 10.69, 14.99], [13.36, 4.87, 2.99], [4.41, 2.33, 9.26], [9.33, 2.78, 11.01], [13.34, 3.21, 11.49], [5.03, 1.34, 1.81], [7.55, 2.6, 1.49], [5.79, 14.09, 11.52], [13.92, 12.1, 1.46], [9.24, 9.39, 5.77], [10.13, 10.16, 3.2], [15.29, 6.2, 1.27], [2.39, 5.65, 2.67], [8.09, 6.15, 13.42], [8.59, 12.11, 12.24], [9.47, 13.95, 1.24], [7.47, 12.72, 6.49]]}}, "density": {"method": "The volume that VASP's r²SCAN+rVV10 gave after the learned potential's quench.", "known_error": "It was about 4% under the measured density in 32 chalcogenide glasses and films.", "g_per_cm3": 5.72}, "thermal_conductivity": {"method": "Calculated by the harmonic theory of Allen and Feldman, in r²SCAN+rVV10 without spin, by our plane-wave PAW DFT code. That relaxed the cell's atoms again at its volume, to 0.003 eV/Å, and found its force constants by perturbation theory, at 300 eV and Γ. They were interpolated to 4×4×4 wavevectors. The long-ranged forces of the Born charges are left out in this cell, where the filled and empty levels at that k-point, which may be a defect's, lie within 0.5 eV, and the levels there are smeared by 0.05 eV. A mode's diffusivity sums its couplings to the others by the heat flux, and we gave that sum's delta function a Gaussian's standard deviation of 0.25 meV, which is four spacings of the lower half of the modes. The modes have Bose–Einstein statistics, and the structure is frozen at every temperature. Anharmonicity, the long free paths of sound waves, any electrons' heat and a film's interfaces are left out.", "known_error": "It usually reads low, and it failed its check on changes. For about 35 chalcogenide glasses and films at room temperature, it gave a median of about 0.75 of the measured value, and 0.6 to 1.15 for eight in ten. Most bulk selenides read about 0.7, as did Ge₂Sb₂Te₅, the best-measured film, while one laboratory's films and two Te-rich glasses mostly read high. It followed the changes among bulk Ge–Ga–Se glasses, but among like tellurides it did worse than assuming none. Other temperatures are unchecked, and many such glasses soften or crystallise below 600 K.", "cautions": ["Some of these results are doubtful; see the notes after them."], "at_300_k_w_per_m_k": 0.152, "along_x_y_and_z_at_300_k_w_per_m_k": [0.157, 0.151, 0.15], "by_temperature_w_per_m_k": {"100 K": 0.144, "150 K": 0.149, "200 K": 0.151, "250 K": 0.152, "300 K": 0.152, "400 K": 0.153, "500 K": 0.153, "600 K": 0.153}, "notes_on_the_results": {"cautions": ["In this cell, some interpolated modes away from Γ are imaginary, and are left out."]}}, "notes_on_the_results": {"remarks": ["1 of the 6 melts showed Bragg peaks at first, and ended amorphous only when cooled again, faster."]}, "run_times": ["r²SCAN+rVV10 relaxation, perturbation theory and Allen–Feldman sums in our DFT code (100 atoms): 3,622 s on 16 vCPUs (AMD EPYC)."]}